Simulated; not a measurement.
{"series": "XPS lines: N in place of O at the interface, for monoclinic HfO₂ between electrodes, by the electrode", "what_changes": "the electrode. The atom with the hole differs too, as each member says", "about": "These values are gathered from the members' own records, and the series may have further members that aren't given here. A pair of members is compared in the methods that have both. The methods disagree on it if two put it in opposite orders, each by more than any stated margin, and it's otherwise too close to tell if one is within that margin. Signs are counted likewise. A percentage is null where the mean size is within the margin. Agreement between methods doesn't show that they're right.", "quantities": [{"quantity": "the change that the defect makes in an atom's Hf 4f binding energy, in eV", "methods_and_checks": ["XPS binding energies by ΔSCF in VASP 6.6.1, with plane waves to 420 eV and PAW potentials, in the meta-GGA r²SCAN, the meta-GGA LAK and the GGA PBEsol, each self-consistent. A binding energy is the total energy with one core electron taken from one atom, less the ground state's, with the atoms held. The valence electrons relax about the hole. The hole is spherical and has no spin, and the other core electrons are frozen, so there are no multiplets, spin–orbit splittings, satellites or widths. The structures were relaxed beforehand in our DFT code's r²SCAN. The runs have the one k-point (¼, ¼, 0), 0.2 eV of Gaussian smearing and no spin. The electron goes to the Fermi level, so the cell stays neutral. The hole's periodic images are removed by this study's own model of a Gaussian charge between grounded plates, with the oxide's calculated optical permittivity. The metal's electrons screen the hole, partly on its own atom, whose gain is counted in the bands within about 1 eV of the Fermi level. Holes are made only in the metal and within about 5.5 Å of it, since in so small a cell a further one and its images can pull the oxide's conduction band down to the Fermi level. The defect has the lowest form that a search found near its site, from starts that were built by rule or proposed by learned potentials. It's named as it was built, and its bonds show what it became. Only a few of the added and near atoms have a hole. Most near ones were picked for a bond to an added atom or for the largest change of their potential in our DFT code, so they aren't typical. The Fermi level sets its charge. Its own images are removed by that model too, with the static permittivity and a charge that is fitted to the far atoms' levels. Each binding energy is calculated as a difference from the same line in a gas. A shift uses no measured value. Against measurements, this study's HSE06 values (r²SCAN's at metals) were off on average by 0.32 eV (28.4%) in 55 shifts of atoms at interfaces or defects (with the right sign in 50 of the 51 of 0.3 eV or more), 0.33 eV (12.1%) in 16 shifts between layers (with the right sign in 16 of the 16 of 0.3 eV or more) and 0.42 eV (42% of a typical shift of 1 eV) in 38 lines counted from another element's or from a metal's Fermi level. Our marks are 25% with nine right signs in ten for each of the first two groups, and 0.5 eV for the third. By those, the first misses. Without GeO₂'s values, whose miss led us to change Ge's PAW file, the first group was 0.29 eV (26.6%) off, and the first misses. 49 more measured values have no calculated one. A measured peak's assignment to a bonding is itself often inferred, and some were measured on another shell, as Ga's and Ge's 3d. As a test of the frozen core, HSE06's shifts between gas molecules were set against all-electron ΔSCF in PySCF: Hf 4f was, on average over 3 shifts, 0.29 eV (21%) too large. Each value is one atom's, in one small model, and atoms of one bonding differ by a few tenths of an eV in a glass. The core is frozen but for the hole."], "members": [{"member": "Mo(110) with 5.6 more O per nm², on the oxide's (010) face: N in place of O (built at O79), 1.7 Å into the monoclinic HfO₂(010) from the electrode's outer plane at interface 1: Hf91, bonded to the added N, with bonds to six O and one N", "r²SCAN": -0.37, "LAK": -0.37, "PBEsol": -0.32}, {"member": "Mo(110), on the oxide's (010) face: N in place of O (built at O79), 1.4 Å outside the electrode's outer plane at interface 1: Hf91, bonded to the added N, with bonds to six O and one N", "note": "In r²SCAN, LAK and PBEsol the hole on Hf91 with the defect takes much of an electron from the metal, so its line is a well-screened state's, up to about 1 eV under the poorly screened one. In r²SCAN, LAK and PBEsol the hole on Hf91 in the clean stack takes much of an electron from the metal, so its line is a well-screened state's, up to about 1 eV under the poorly screened one.", "r²SCAN": -0.27, "LAK": -0.29, "PBEsol": -0.23}, {"member": "TiN(001) with 3.7 more O per nm², on the oxide's (010) face: N in place of O (built at O126), 2.1 Å into the monoclinic HfO₂(010) from the electrode's outer plane at interface 1: Hf134, bonded to the added N, with bonds to seven O and one N", "note": "In r²SCAN and LAK the hole on Hf134 in the clean stack takes much of an electron from the metal, so its line is a well-screened state's, up to about 1 eV under the poorly screened one.", "r²SCAN": -0.21, "LAK": -0.21, "PBEsol": -0.19}, {"member": "TiN(001) with 7.5 more O per nm², on the oxide's (010) face: N in place of O (built at O289), 1.5 Å into the monoclinic HfO₂(010) from the electrode's outer plane at interface 1: Hf132, bonded to the added N, with bonds to five O and one N", "note": "With the defect, 7 bonds beyond the defect's own atoms have formed or broken, so the changes include a rearrangement of the stack.", "r²SCAN": -0.2, "LAK": -0.21, "PBEsol": -0.18}, {"member": "TiN(001), on the oxide's (010) face: N in place of O (built at O126), 2.1 Å into the monoclinic HfO₂(010) from the electrode's outer plane at interface 1: Hf134, bonded to the added N, with bonds to three O and one N", "note": "With the defect, Hf134 lies 1.4 Å from its own site in the clean stack; 23 bonds beyond the defect's own atoms have formed or broken, so the changes include a rearrangement of the stack. In r²SCAN, LAK and PBEsol the hole on Hf134 with the defect takes much of an electron from the metal, so its line is a well-screened state's, up to about 1 eV under the poorly screened one. In r²SCAN, LAK and PBEsol the hole on Hf134 in the clean stack takes much of an electron from the metal, so its line is a well-screened state's, up to about 1 eV under the poorly screened one.", "r²SCAN": -0.43, "LAK": -0.46, "PBEsol": -0.37}, {"member": "Ti₃AlC(001), on the oxide's (001) face: N in place of O (built at O105), 1.7 Å into the monoclinic HfO₂(001) from the electrode's outer plane at interface 1: Hf115, bonded to the added N, with bonds to five O and one N", "note": "With the defect, N277 lies 1.9 Å from the site of O105, on which it was put. In r²SCAN, LAK and PBEsol the hole on Hf115 with the defect takes much of an electron from the metal, so its line is a well-screened state's, up to about 1 eV under the poorly screened one. In r²SCAN, LAK and PBEsol the hole on Hf115 in the clean stack takes much of an electron from the metal, so its line is a well-screened state's, up to about 1 eV under the poorly screened one.", "r²SCAN": -0.59, "LAK": -0.6, "PBEsol": -0.51}, {"member": "W(110) with 5.6 more O per nm², on the oxide's (010) face: N in place of O (built at O79), 1.7 Å into the monoclinic HfO₂(010) from the electrode's outer plane at interface 1: Hf87, bonded to the added N, with bonds to five O and one N", "note": "In PBEsol the hole on Hf87 with the defect takes much of an electron from the metal, so its line is a well-screened state's, up to about 1 eV under the poorly screened one. In r²SCAN, LAK and PBEsol the hole on Hf87 in the clean stack takes much of an electron from the metal, so its line is a well-screened state's, up to about 1 eV under the poorly screened one.", "r²SCAN": -0.37, "LAK": -0.37, "PBEsol": -0.33}, {"member": "W(110), on the oxide's (010) face: N in place of O (built at O77), 1.5 Å outside the electrode's outer plane at interface 1: Hf91, 4.3 Å from the defect's centre, with bonds to five O and one W", "note": "With the defect, N244 lies 2.5 Å from the site of O77, on which it was put. In r²SCAN, LAK and PBEsol the hole on Hf91 with the defect takes much of an electron from the metal, so its line is a well-screened state's, up to about 1 eV under the poorly screened one. In r²SCAN, LAK and PBEsol the hole on Hf91 in the clean stack takes much of an electron from the metal, so its line is a well-screened state's, up to about 1 eV under the poorly screened one.", "r²SCAN": -0.16, "LAK": -0.2, "PBEsol": -0.05}], "agreement": {"margin": 0.1, "all methods": {"on_each_member's_sign": {"agree": 7, "disagree": 0, "too_close_to_tell": 1}, "on_each_pair's_order": {"agree": 17, "disagree": 0, "too_close_to_tell": 11}}, "LAK against r²SCAN": {"on_each_member's_sign": {"agree": 8, "disagree": 0}, "on_each_pair's_order": {"agree": 17, "disagree": 0, "too_close_to_tell": 11}, "mean_difference": -0.0137, "mean_absolute_difference_as_percent_of_the_mean_size": 4.2, "mean_absolute_difference_in_changes_between_members_as_percent_of_their_mean_size": 10.3}, "PBEsol against r²SCAN": {"on_each_member's_sign": {"agree": 7, "disagree": 0, "too_close_to_tell": 1}, "on_each_pair's_order": {"agree": 18, "disagree": 0, "too_close_to_tell": 10}, "mean_difference": 0.0525, "mean_absolute_difference_as_percent_of_the_mean_size": 16.2, "mean_absolute_difference_in_changes_between_members_as_percent_of_their_mean_size": 21.1}}}, {"quantity": "the change that the defect makes in an atom's Mo 3d binding energy, in eV", "methods_and_checks": ["XPS binding energies by ΔSCF in VASP 6.6.1, with plane waves to 420 eV and PAW potentials, in the meta-GGA r²SCAN, the meta-GGA LAK and the GGA PBEsol, each self-consistent. A binding energy is the total energy with one core electron taken from one atom, less the ground state's, with the atoms held. The valence electrons relax about the hole. The hole is spherical and has no spin, and the other core electrons are frozen, so there are no multiplets, spin–orbit splittings, satellites or widths. The structures were relaxed beforehand in our DFT code's r²SCAN. The runs have the one k-point (¼, ¼, 0), 0.2 eV of Gaussian smearing and no spin. The electron goes to the Fermi level, so the cell stays neutral. The hole's periodic images are removed by this study's own model of a Gaussian charge between grounded plates, with the oxide's calculated optical permittivity. The metal's electrons screen the hole, partly on its own atom, whose gain is counted in the bands within about 1 eV of the Fermi level. Holes are made only in the metal and within about 5.5 Å of it, since in so small a cell a further one and its images can pull the oxide's conduction band down to the Fermi level. The defect has the lowest form that a search found near its site, from starts that were built by rule or proposed by learned potentials. It's named as it was built, and its bonds show what it became. Only a few of the added and near atoms have a hole. Most near ones were picked for a bond to an added atom or for the largest change of their potential in our DFT code, so they aren't typical. The Fermi level sets its charge. Its own images are removed by that model too, with the static permittivity and a charge that is fitted to the far atoms' levels. Each binding energy is calculated as a difference from the same line in a gas, and put on an absolute scale by the measured Mo 3d₅/₂ at 233.9 eV in Mo(C₅H₅)₂H₂ (as given in Wiebelhaus, Inorg. Chem.). A shift uses no measured value. Against measurements, this study's HSE06 values (r²SCAN's at metals) were off on average by 0.32 eV (28.4%) in 55 shifts of atoms at interfaces or defects (with the right sign in 50 of the 51 of 0.3 eV or more), 0.33 eV (12.1%) in 16 shifts between layers (with the right sign in 16 of the 16 of 0.3 eV or more) and 0.42 eV (42% of a typical shift of 1 eV) in 38 lines counted from another element's or from a metal's Fermi level. Our marks are 25% with nine right signs in ten for each of the first two groups, and 0.5 eV for the third. By those, the first misses. Without GeO₂'s values, whose miss led us to change Ge's PAW file, the first group was 0.29 eV (26.6%) off, and the first misses. 49 more measured values have no calculated one. A measured peak's assignment to a bonding is itself often inferred, and some were measured on another shell, as Ga's and Ge's 3d. As a test of the frozen core, HSE06's shifts between gas molecules were set against all-electron ΔSCF in PySCF: Mo 3d was, in one shift, 0.33 eV (7%) too large. Each value is one atom's, in one small model, and atoms of one bonding differ by a few tenths of an eV in a glass. The core is frozen but for the hole."], "members": [{"member": "Mo(110) with 5.6 more O per nm², on the oxide's (010) face: N in place of O (built at O79), 1.7 Å into the monoclinic HfO₂(010) from the electrode's outer plane at interface 1: Mo64, bonded to the added N, with bonds to ten Mo and one N", "r²SCAN": 0.1, "LAK": 0.13, "PBEsol": 0.06}, {"member": "Mo(110), on the oxide's (010) face: N in place of O (built at O79), 1.4 Å outside the electrode's outer plane at interface 1: Mo61, bonded to the added N, with bonds to nine Mo and one N", "r²SCAN": -0.09, "LAK": -0.07, "PBEsol": -0.11}], "agreement": {"margin": 0.1, "all methods": {"on_each_member's_sign": {"agree": 0, "disagree": 0, "too_close_to_tell": 2}, "on_each_pair's_order": {"agree": 1, "disagree": 0}}, "LAK against r²SCAN": {"on_each_member's_sign": {"agree": 0, "disagree": 0, "too_close_to_tell": 2}, "on_each_pair's_order": {"agree": 1, "disagree": 0}, "mean_difference": 0.025, "mean_absolute_difference_as_percent_of_the_mean_size": null, "mean_absolute_difference_in_changes_between_members_as_percent_of_their_mean_size": 5.3}, "PBEsol against r²SCAN": {"on_each_member's_sign": {"agree": 0, "disagree": 0, "too_close_to_tell": 2}, "on_each_pair's_order": {"agree": 1, "disagree": 0}, "mean_difference": -0.03, "mean_absolute_difference_as_percent_of_the_mean_size": null, "mean_absolute_difference_in_changes_between_members_as_percent_of_their_mean_size": 10.5}}}, {"quantity": "the added atom's N 1s binding energy from the Fermi level, in eV", "methods_and_checks": ["XPS binding energies by ΔSCF in VASP 6.6.1, with plane waves to 420 eV and PAW potentials, in the meta-GGA r²SCAN, the meta-GGA LAK and the GGA PBEsol, each self-consistent. A binding energy is the total energy with one core electron taken from one atom, less the ground state's, with the atoms held. The valence electrons relax about the hole. The hole is spherical and has no spin, and the other core electrons are frozen, so there are no multiplets, spin–orbit splittings, satellites or widths. The structures were relaxed beforehand in our DFT code's r²SCAN. The runs have the one k-point (¼, ¼, 0), 0.2 eV of Gaussian smearing and no spin. The electron goes to the Fermi level, so the cell stays neutral. The hole's periodic images are removed by this study's own model of a Gaussian charge between grounded plates, with the oxide's calculated optical permittivity. The metal's electrons screen the hole, partly on its own atom, whose gain is counted in the bands within about 1 eV of the Fermi level. Holes are made only in the metal and within about 5.5 Å of it, since in so small a cell a further one and its images can pull the oxide's conduction band down to the Fermi level. The defect has the lowest form that a search found near its site, from starts that were built by rule or proposed by learned potentials. It's named as it was built, and its bonds show what it became. Only a few of the added and near atoms have a hole. Most near ones were picked for a bond to an added atom or for the largest change of their potential in our DFT code, so they aren't typical. The Fermi level sets its charge. Its own images are removed by that model too, with the static permittivity and a charge that is fitted to the far atoms' levels. Each binding energy is calculated as a difference from the same line in a gas, and put on an absolute scale by the measured N 1s at 405.56 eV in NH₃ (as given in Huang, J. Chem. Theory Comput., 20, 7990, 2024). A shift uses no measured value. Against measurements, this study's HSE06 values (r²SCAN's at metals) were off on average by 0.32 eV (28.4%) in 55 shifts of atoms at interfaces or defects (with the right sign in 50 of the 51 of 0.3 eV or more), 0.33 eV (12.1%) in 16 shifts between layers (with the right sign in 16 of the 16 of 0.3 eV or more) and 0.42 eV (42% of a typical shift of 1 eV) in 38 lines counted from another element's or from a metal's Fermi level. Our marks are 25% with nine right signs in ten for each of the first two groups, and 0.5 eV for the third. By those, the first misses. Without GeO₂'s values, whose miss led us to change Ge's PAW file, the first group was 0.29 eV (26.6%) off, and the first misses. 49 more measured values have no calculated one. A measured peak's assignment to a bonding is itself often inferred, and some were measured on another shell, as Ga's and Ge's 3d. As a test of the frozen core, HSE06's shifts between gas molecules were set against all-electron ΔSCF in PySCF: N 1s was, on average over 5 shifts, 0.07 eV (2%) off. Each value is one atom's, in one small model, and atoms of one bonding differ by a few tenths of an eV in a glass. The core is frozen but for the hole."], "members": [{"member": "Mo(110) with 5.6 more O per nm², on the oxide's (010) face: N in place of O (built at O79), 1.7 Å into the monoclinic HfO₂(010) from the electrode's outer plane at interface 1: N256, added, with bonds to two Hf and two Mo", "r²SCAN": 395.92, "LAK": 395.76, "PBEsol": 396.28}, {"member": "Mo(110), on the oxide's (010) face: N in place of O (built at O79), 1.4 Å outside the electrode's outer plane at interface 1: N244, added, with bonds to three Mo and two Hf", "r²SCAN": 396.89, "LAK": 396.69, "PBEsol": 397.25}, {"member": "TiN(001) with 3.7 more O per nm², on the oxide's (010) face: N in place of O (built at O126), 2.1 Å into the monoclinic HfO₂(010) from the electrode's outer plane at interface 1: N297, added, with bonds to three Hf and one Ti", "r²SCAN": 395.86, "LAK": 395.77, "PBEsol": 396.09}, {"member": "TiN(001) with 7.5 more O per nm², on the oxide's (010) face: N in place of O (built at O289), 1.5 Å into the monoclinic HfO₂(010) from the electrode's outer plane at interface 1: N305, added, with bonds to two Ti and one Hf", "note": "With the defect, 7 bonds beyond the defect's own atoms have formed or broken, so the changes include a rearrangement of the stack.", "r²SCAN": 395.41, "LAK": 395.31, "PBEsol": 395.68}, {"member": "TiN(001), on the oxide's (010) face: N in place of O (built at O126), 2.1 Å into the monoclinic HfO₂(010) from the electrode's outer plane at interface 1: N289, added, with bonds to two Hf and one Ti", "note": "With the defect, Hf134 lies 1.4 Å from its own site in the clean stack; 23 bonds beyond the defect's own atoms have formed or broken, so the changes include a rearrangement of the stack.", "r²SCAN": 395.82, "LAK": 395.76, "PBEsol": 396.01}, {"member": "Ti₃AlC(001), on the oxide's (001) face: N in place of O (built at O105), 1.7 Å into the monoclinic HfO₂(001) from the electrode's outer plane at interface 1: N277, added, with bonds to two Hf, one Al and one Ti", "note": "With the defect, N277 lies 1.9 Å from the site of O105, on which it was put.", "r²SCAN": 396.59, "LAK": 396.45, "PBEsol": 396.82}, {"member": "W(110) with 5.6 more O per nm², on the oxide's (010) face: N in place of O (built at O79), 1.7 Å into the monoclinic HfO₂(010) from the electrode's outer plane at interface 1: N256, added, with bonds to two Hf and two W", "r²SCAN": 396.5, "LAK": 396.38, "PBEsol": 396.83}, {"member": "W(110), on the oxide's (010) face: N in place of O (built at O77), 1.5 Å outside the electrode's outer plane at interface 1: N244, added, with bonds to three W and two Hf", "note": "With the defect, N244 lies 2.5 Å from the site of O77, on which it was put.", "r²SCAN": 397.16, "LAK": 396.99, "PBEsol": 397.49}], "agreement": {"margin": 0.1, "all methods": {"on_each_member's_sign": {"agree": 8, "disagree": 0}, "on_each_pair's_order": {"agree": 24, "disagree": 0, "too_close_to_tell": 4}}, "LAK against r²SCAN": {"on_each_member's_sign": {"agree": 8, "disagree": 0}, "on_each_pair's_order": {"agree": 24, "disagree": 0, "too_close_to_tell": 4}, "mean_difference": -0.13, "mean_absolute_difference_as_percent_of_the_mean_size": 0.0, "mean_absolute_difference_in_changes_between_members_as_percent_of_their_mean_size": 7.8}, "PBEsol against r²SCAN": {"on_each_member's_sign": {"agree": 8, "disagree": 0}, "on_each_pair's_order": {"agree": 24, "disagree": 0, "too_close_to_tell": 4}, "mean_difference": 0.287, "mean_absolute_difference_as_percent_of_the_mean_size": 0.1, "mean_absolute_difference_in_changes_between_members_as_percent_of_their_mean_size": 10.8}}}, {"quantity": "the change that the defect makes in an atom's O 1s binding energy, in eV", "methods_and_checks": ["XPS binding energies by ΔSCF in VASP 6.6.1, with plane waves to 420 eV and PAW potentials, in the meta-GGA r²SCAN, the meta-GGA LAK and the GGA PBEsol, each self-consistent. A binding energy is the total energy with one core electron taken from one atom, less the ground state's, with the atoms held. The valence electrons relax about the hole. The hole is spherical and has no spin, and the other core electrons are frozen, so there are no multiplets, spin–orbit splittings, satellites or widths. The structures were relaxed beforehand in our DFT code's r²SCAN. The runs have the one k-point (¼, ¼, 0), 0.2 eV of Gaussian smearing and no spin. The electron goes to the Fermi level, so the cell stays neutral. The hole's periodic images are removed by this study's own model of a Gaussian charge between grounded plates, with the oxide's calculated optical permittivity. The metal's electrons screen the hole, partly on its own atom, whose gain is counted in the bands within about 1 eV of the Fermi level. Holes are made only in the metal and within about 5.5 Å of it, since in so small a cell a further one and its images can pull the oxide's conduction band down to the Fermi level. The defect has the lowest form that a search found near its site, from starts that were built by rule or proposed by learned potentials. It's named as it was built, and its bonds show what it became. Only a few of the added and near atoms have a hole. Most near ones were picked for a bond to an added atom or for the largest change of their potential in our DFT code, so they aren't typical. The Fermi level sets its charge. Its own images are removed by that model too, with the static permittivity and a charge that is fitted to the far atoms' levels. Each binding energy is calculated as a difference from the same line in a gas, and put on an absolute scale by the measured O 1s at 539.9 eV in H₂O (as given in Huang, J. Chem. Theory Comput., 20, 7990, 2024). A shift uses no measured value. Against measurements, this study's HSE06 values (r²SCAN's at metals) were off on average by 0.32 eV (28.4%) in 55 shifts of atoms at interfaces or defects (with the right sign in 50 of the 51 of 0.3 eV or more), 0.33 eV (12.1%) in 16 shifts between layers (with the right sign in 16 of the 16 of 0.3 eV or more) and 0.42 eV (42% of a typical shift of 1 eV) in 38 lines counted from another element's or from a metal's Fermi level. Our marks are 25% with nine right signs in ten for each of the first two groups, and 0.5 eV for the third. By those, the first misses. Without GeO₂'s values, whose miss led us to change Ge's PAW file, the first group was 0.29 eV (26.6%) off, and the first misses. 49 more measured values have no calculated one. A measured peak's assignment to a bonding is itself often inferred, and some were measured on another shell, as Ga's and Ge's 3d. Of the shifts in the first two groups, O's 12 were 0.50 eV (32.1%) off. As a test of the frozen core, HSE06's shifts between gas molecules were set against all-electron ΔSCF in PySCF: O 1s was, on average over 15 shifts, 0.02 eV (1%) off. Each value is one atom's, in one small model, and atoms of one bonding differ by a few tenths of an eV in a glass. The core is frozen but for the hole."], "members": [{"member": "Mo(110) with 5.6 more O per nm², on the oxide's (010) face: N in place of O (built at O79), 1.7 Å into the monoclinic HfO₂(010) from the electrode's outer plane at interface 1: O247, 2.9 Å from the defect's centre, with bonds to two Hf and one Mo", "r²SCAN": -0.1, "LAK": -0.11, "PBEsol": -0.09}, {"member": "Mo(110), on the oxide's (010) face: N in place of O (built at O79), 1.4 Å outside the electrode's outer plane at interface 1: O81, 2.9 Å from the defect's centre, with bonds to two Hf and two Mo", "r²SCAN": 0.11, "LAK": 0.1, "PBEsol": 0.11}, {"member": "TiN(001) with 3.7 more O per nm², on the oxide's (010) face: N in place of O (built at O126), 2.1 Å into the monoclinic HfO₂(010) from the electrode's outer plane at interface 1: O138, 2.7 Å from the defect's centre, with bonds to three Hf", "r²SCAN": -0.18, "LAK": -0.19, "PBEsol": -0.16}, {"member": "TiN(001) with 7.5 more O per nm², on the oxide's (010) face: N in place of O (built at O289), 1.5 Å into the monoclinic HfO₂(010) from the electrode's outer plane at interface 1: O128, 2.9 Å from the defect's centre, with bonds to two Ti and one Hf", "note": "With the defect, 7 bonds beyond the defect's own atoms have formed or broken, so the changes include a rearrangement of the stack.", "r²SCAN": -0.69, "LAK": -0.71, "PBEsol": -0.65}, {"member": "TiN(001), on the oxide's (010) face: N in place of O (built at O126), 2.1 Å into the monoclinic HfO₂(010) from the electrode's outer plane at interface 1: O138, 3.1 Å from the defect's centre, with bonds to three Hf", "note": "With the defect, Hf134 lies 1.4 Å from its own site in the clean stack; 23 bonds beyond the defect's own atoms have formed or broken, so the changes include a rearrangement of the stack.", "r²SCAN": 0.98, "LAK": 0.97, "PBEsol": 0.97}, {"member": "Ti₃AlC(001), on the oxide's (001) face: N in place of O (built at O105), 1.7 Å into the monoclinic HfO₂(001) from the electrode's outer plane at interface 1: O121, 2.9 Å from the defect's centre, with bonds to three Hf", "note": "With the defect, N277 lies 1.9 Å from the site of O105, on which it was put.", "r²SCAN": -0.15, "LAK": -0.14, "PBEsol": -0.13}, {"member": "W(110) with 5.6 more O per nm², on the oxide's (010) face: N in place of O (built at O79), 1.7 Å into the monoclinic HfO₂(010) from the electrode's outer plane at interface 1: O99, 3.5 Å from the defect's centre, with bonds to four Hf", "r²SCAN": -0.11, "LAK": -0.11, "PBEsol": -0.11}, {"member": "W(110), on the oxide's (010) face: N in place of O (built at O77), 1.5 Å outside the electrode's outer plane at interface 1: O102, 4.0 Å from the defect's centre, with bonds to four Hf", "note": "With the defect, N244 lies 2.5 Å from the site of O77, on which it was put.", "r²SCAN": -0.09, "LAK": -0.08, "PBEsol": -0.1}], "agreement": {"margin": 0.1, "all methods": {"on_each_member's_sign": {"agree": 5, "disagree": 0, "too_close_to_tell": 3}, "on_each_pair's_order": {"agree": 18, "disagree": 0, "too_close_to_tell": 10}}, "LAK against r²SCAN": {"on_each_member's_sign": {"agree": 5, "disagree": 0, "too_close_to_tell": 3}, "on_each_pair's_order": {"agree": 18, "disagree": 0, "too_close_to_tell": 10}, "mean_difference": -0.005, "mean_absolute_difference_as_percent_of_the_mean_size": 3.3, "mean_absolute_difference_in_changes_between_members_as_percent_of_their_mean_size": 2.6}, "PBEsol against r²SCAN": {"on_each_member's_sign": {"agree": 6, "disagree": 0, "too_close_to_tell": 2}, "on_each_pair's_order": {"agree": 18, "disagree": 0, "too_close_to_tell": 10}, "mean_difference": 0.00875, "mean_absolute_difference_as_percent_of_the_mean_size": 4.6, "mean_absolute_difference_in_changes_between_members_as_percent_of_their_mean_size": 4.3}}}, {"quantity": "the change that the defect makes in an atom's Ti 2p binding energy, in eV", "methods_and_checks": ["XPS binding energies by ΔSCF in VASP 6.6.1, with plane waves to 420 eV and PAW potentials, in the meta-GGA r²SCAN, the meta-GGA LAK and the GGA PBEsol, each self-consistent. A binding energy is the total energy with one core electron taken from one atom, less the ground state's, with the atoms held. The valence electrons relax about the hole. The hole is spherical and has no spin, and the other core electrons are frozen, so there are no multiplets, spin–orbit splittings, satellites or widths. The structures were relaxed beforehand in our DFT code's r²SCAN. The runs have the one k-point (¼, ¼, 0), 0.2 eV of Gaussian smearing and no spin. The electron goes to the Fermi level, so the cell stays neutral. The hole's periodic images are removed by this study's own model of a Gaussian charge between grounded plates, with the oxide's calculated optical permittivity. The metal's electrons screen the hole, partly on its own atom, whose gain is counted in the bands within about 1 eV of the Fermi level. Holes are made only in the metal and within about 5.5 Å of it, since in so small a cell a further one and its images can pull the oxide's conduction band down to the Fermi level. The defect has the lowest form that a search found near its site, from starts that were built by rule or proposed by learned potentials. It's named as it was built, and its bonds show what it became. Only a few of the added and near atoms have a hole. Most near ones were picked for a bond to an added atom or for the largest change of their potential in our DFT code, so they aren't typical. The Fermi level sets its charge. Its own images are removed by that model too, with the static permittivity and a charge that is fitted to the far atoms' levels. Each binding energy is calculated as a difference from the same line in a gas, and put on an absolute scale by the measured Ti 2p₃/₂ at 465.4 eV in TiCl₄ (as given in Kahk, Faraday Discuss., 236, 364, 2022). A shift uses no measured value. Against measurements, this study's HSE06 values (r²SCAN's at metals) were off on average by 0.32 eV (28.4%) in 55 shifts of atoms at interfaces or defects (with the right sign in 50 of the 51 of 0.3 eV or more), 0.33 eV (12.1%) in 16 shifts between layers (with the right sign in 16 of the 16 of 0.3 eV or more) and 0.42 eV (42% of a typical shift of 1 eV) in 38 lines counted from another element's or from a metal's Fermi level. Our marks are 25% with nine right signs in ten for each of the first two groups, and 0.5 eV for the third. By those, the first misses. Without GeO₂'s values, whose miss led us to change Ge's PAW file, the first group was 0.29 eV (26.6%) off, and the first misses. 49 more measured values have no calculated one. A measured peak's assignment to a bonding is itself often inferred, and some were measured on another shell, as Ga's and Ge's 3d. As a test of the frozen core, HSE06's shifts between gas molecules were set against all-electron ΔSCF in PySCF: Ti 2p was, in one shift, 0.29 eV (7%) too large. Each value is one atom's, in one small model, and atoms of one bonding differ by a few tenths of an eV in a glass. The core is frozen but for the hole."], "members": [{"member": "TiN(001) with 3.7 more O per nm², on the oxide's (010) face: N in place of O (built at O126), 2.1 Å into the monoclinic HfO₂(010) from the electrode's outer plane at interface 1: Ti115, bonded to the added N, with bonds to six N", "r²SCAN": 0.09, "LAK": 0.09, "PBEsol": 0.06}, {"member": "TiN(001) with 7.5 more O per nm², on the oxide's (010) face: N in place of O (built at O289), 1.5 Å into the monoclinic HfO₂(010) from the electrode's outer plane at interface 1: Ti115, bonded to the added N, with bonds to six N", "note": "With the defect, 7 bonds beyond the defect's own atoms have formed or broken, so the changes include a rearrangement of the stack.", "r²SCAN": -0.63, "LAK": -0.65, "PBEsol": -0.57}, {"member": "TiN(001), on the oxide's (010) face: N in place of O (built at O126), 2.1 Å into the monoclinic HfO₂(010) from the electrode's outer plane at interface 1: Ti105, bonded to the added N, with bonds to six N", "note": "With the defect, Hf134 lies 1.4 Å from its own site in the clean stack; 23 bonds beyond the defect's own atoms have formed or broken, so the changes include a rearrangement of the stack.", "r²SCAN": 0.43, "LAK": 0.47, "PBEsol": 0.34}, {"member": "Ti₃AlC(001), on the oxide's (001) face: N in place of O (built at O105), 1.7 Å into the monoclinic HfO₂(001) from the electrode's outer plane at interface 1: Ti95, bonded to the added N, with bonds to three Al, one C, one Hf and one N", "note": "With the defect, N277 lies 1.9 Å from the site of O105, on which it was put.", "r²SCAN": -0.1, "LAK": -0.1, "PBEsol": -0.1}], "agreement": {"margin": 0.1, "all methods": {"on_each_member's_sign": {"agree": 2, "disagree": 0, "too_close_to_tell": 2}, "on_each_pair's_order": {"agree": 6, "disagree": 0}}, "LAK against r²SCAN": {"on_each_member's_sign": {"agree": 2, "disagree": 0, "too_close_to_tell": 2}, "on_each_pair's_order": {"agree": 6, "disagree": 0}, "mean_difference": 0.005, "mean_absolute_difference_as_percent_of_the_mean_size": 4.8, "mean_absolute_difference_in_changes_between_members_as_percent_of_their_mean_size": 5.3}, "PBEsol against r²SCAN": {"on_each_member's_sign": {"agree": 2, "disagree": 0, "too_close_to_tell": 2}, "on_each_pair's_order": {"agree": 6, "disagree": 0}, "mean_difference": -0.015, "mean_absolute_difference_as_percent_of_the_mean_size": 14.4, "mean_absolute_difference_in_changes_between_members_as_percent_of_their_mean_size": 14.2}}}, {"quantity": "the change that the defect makes in an atom's W 4f binding energy, in eV", "methods_and_checks": ["XPS binding energies by ΔSCF in VASP 6.6.1, with plane waves to 420 eV and PAW potentials, in the meta-GGA r²SCAN, the meta-GGA LAK and the GGA PBEsol, each self-consistent. A binding energy is the total energy with one core electron taken from one atom, less the ground state's, with the atoms held. The valence electrons relax about the hole. The hole is spherical and has no spin, and the other core electrons are frozen, so there are no multiplets, spin–orbit splittings, satellites or widths. The structures were relaxed beforehand in our DFT code's r²SCAN. The runs have the one k-point (¼, ¼, 0), 0.2 eV of Gaussian smearing and no spin. The electron goes to the Fermi level, so the cell stays neutral. The hole's periodic images are removed by this study's own model of a Gaussian charge between grounded plates, with the oxide's calculated optical permittivity. The metal's electrons screen the hole, partly on its own atom, whose gain is counted in the bands within about 1 eV of the Fermi level. Holes are made only in the metal and within about 5.5 Å of it, since in so small a cell a further one and its images can pull the oxide's conduction band down to the Fermi level. The defect has the lowest form that a search found near its site, from starts that were built by rule or proposed by learned potentials. It's named as it was built, and its bonds show what it became. Only a few of the added and near atoms have a hole. Most near ones were picked for a bond to an added atom or for the largest change of their potential in our DFT code, so they aren't typical. The Fermi level sets its charge. Its own images are removed by that model too, with the static permittivity and a charge that is fitted to the far atoms' levels. Each binding energy is calculated as a difference from the same line in a gas, and put on an absolute scale by the measured W 4f₇/₂ at 37.92 eV in W(CO)₆ (as given in Chen, Lawrence Berkeley Laboratory preprint LBL-11443, 1980). A shift uses no measured value. Against measurements, this study's HSE06 values (r²SCAN's at metals) were off on average by 0.32 eV (28.4%) in 55 shifts of atoms at interfaces or defects (with the right sign in 50 of the 51 of 0.3 eV or more), 0.33 eV (12.1%) in 16 shifts between layers (with the right sign in 16 of the 16 of 0.3 eV or more) and 0.42 eV (42% of a typical shift of 1 eV) in 38 lines counted from another element's or from a metal's Fermi level. Our marks are 25% with nine right signs in ten for each of the first two groups, and 0.5 eV for the third. By those, the first misses. Without GeO₂'s values, whose miss led us to change Ge's PAW file, the first group was 0.29 eV (26.6%) off, and the first misses. 49 more measured values have no calculated one. A measured peak's assignment to a bonding is itself often inferred, and some were measured on another shell, as Ga's and Ge's 3d. Of the shifts in the first two groups, W's 3 were 0.08 eV (22%) off, too small. As a test of the frozen core, HSE06's shifts between gas molecules were set against all-electron ΔSCF in PySCF: W 4f was, in one shift, 0.20 eV (5%) too large. Each value is one atom's, in one small model, and atoms of one bonding differ by a few tenths of an eV in a glass. The core is frozen but for the hole."], "members": [{"member": "W(110) with 5.6 more O per nm², on the oxide's (010) face: N in place of O (built at O79), 1.7 Å into the monoclinic HfO₂(010) from the electrode's outer plane at interface 1: W72, bonded to the added N, with bonds to six W, two O and one N", "r²SCAN": 0.07, "LAK": 0.09, "PBEsol": 0.05}, {"member": "W(110), on the oxide's (010) face: N in place of O (built at O77), 1.5 Å outside the electrode's outer plane at interface 1: W61, 3.8 Å from the defect's centre, with bonds to ten W and one Hf", "note": "With the defect, N244 lies 2.5 Å from the site of O77, on which it was put.", "r²SCAN": -0.51, "LAK": -0.53, "PBEsol": -0.46}], "agreement": {"margin": 0.1, "all methods": {"on_each_member's_sign": {"agree": 1, "disagree": 0, "too_close_to_tell": 1}, "on_each_pair's_order": {"agree": 1, "disagree": 0}}, "LAK against r²SCAN": {"on_each_member's_sign": {"agree": 1, "disagree": 0, "too_close_to_tell": 1}, "on_each_pair's_order": {"agree": 1, "disagree": 0}, "mean_difference": 0.0, "mean_absolute_difference_as_percent_of_the_mean_size": 6.9, "mean_absolute_difference_in_changes_between_members_as_percent_of_their_mean_size": 6.9}, "PBEsol against r²SCAN": {"on_each_member's_sign": {"agree": 1, "disagree": 0, "too_close_to_tell": 1}, "on_each_pair's_order": {"agree": 1, "disagree": 0}, "mean_difference": 0.015, "mean_absolute_difference_as_percent_of_the_mean_size": 12.1, "mean_absolute_difference_in_changes_between_members_as_percent_of_their_mean_size": 12.1}}}]}